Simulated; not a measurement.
{"material": "Pd(111) on Sc₂O₃(110) (bixbyite structure)", "family": "metal films on oxides and halides", "design": {"metal": "Pd(111)", "substrate": "Sc2O3(110)"}, "interface": "Pd(111) on Sc₂O₃(110) (bixbyite structure)", "metal_structure": "fcc", "model": "A clean film on a clean face, at 0 K. It is strained to a common cell with at least six of its atoms to a layer, and never to a smaller one or a multiple of that, even where the two lattices match, so it usually meets the face at many different sites. The work of adhesion is the work to part them, or twice the metal's surface energy if that is less. The contact angle follows from it by the Young–Dupré equation.", "method": "r²SCAN+rVV10 with PAW at 450 eV, in the DFT code. The learned potential PET-MAD searched for the face's reconstruction and the film's placing, and DFT relaxed the lowest that it found, with the ceramic's lower half held and the film's outer layers rigid. There is no dipole correction. Each material's crystal and surface energy, and an insulator's band edges, were calculated once beforehand, and aren't among this design's timed runs.", "check_against_measurements": {"summary": "The work of adhesion was compared with published wetting, mostly read at second hand (Harding 1970, Ogino 1973, Li 1992, Gladkikh 2015, and others). Nearly all is of liquid drops, whose works were divided by 0.78, the median ratio of the liquids' measured tensions to the calculated surface energies. On 46 pairs, changes were 0.73 J/m² off, against 0.84 for predicting none, but changes of substrate alone were no better than predicting none, and Fe, Co and Ni on silica came out about 1 J/m² too low. So the least change is supported only for a change of metal. A single contact angle, fitted to all pairs, does better, at 0.60. Pairs that reacted in the laboratory were left out, though some are allowed here, such as Ti on MgO. The angle was not scored, and the height and the barrier are unchecked. Three pairs that were found later, on Y₂O₃ and BaTiO₃, were missed by 0.4 to 0.6 J/m², and leave those figures nearly as they are. Only 16 of the listed crystals were compared, so the rest are unchecked, as are films of Sb, Bi and compounds.", "properties": {"work of adhesion": {"bar": "missed, with an error in a change of 0.73 J/m² where at most 0.45 was allowed, and 73% of signs right where 80% were needed", "least_change_taken_as_resolved": "0.8 J/m²"}}, "failed": {"a work of adhesion's change between two substrates": "an error in a change of 0.68 J/m², against a bar of 0.45 and 0.60 for predicting no change"}}, "work_of_adhesion_J_per_m2": 1.39, "work_to_part_J_per_m2": 1.39, "work_to_part_before_sides_relax_J_per_m2": 1.57, "work_to_part_by_PET_MAD_J_per_m2": 0.99, "given_back_as_sides_relax_J_per_m2": {"film": 0.05, "ceramic": 0.13}, "contact_angle_degrees": 105, "metal_surface_energy_J_per_m2": 1.89, "ceramic_surface_energy_mean_of_both_faces_J_per_m2": 1.65, "first_layer_above_highest_ceramic_atom_angstrom": 1.96, "first_layer_to_nearest_ceramic_atom": {"Pd–Sc": {"least_angstrom": 2.64, "mean_angstrom": 2.89, "film_atoms": 20, "film_atoms_near_the_least": 15, "near_means_within_angstrom": 0.35}, "Pd–O": {"least_angstrom": 2.04, "mean_angstrom": 2.68, "film_atoms": 20, "film_atoms_near_the_least": 8, "near_means_within_angstrom": 0.35}}, "in_the_top_angstrom_of_a_cell_of_the_bare_face": "6 O and 4 Sc", "area_angstrom2": 136.2, "film_principal_strains": [0.0294, 0.0086], "angle_as_laid_between_film_shortest_in_plane_bond_and_face_shortest_repeat_degrees": 25.2, "k_mesh": [3, 2, 1], "electron_barrier_with_HSE06_edges_eV": 2.95, "ceramic_HSE06_gap_on_its_mesh_eV": 5.7, "barrier_range_over_the_middle_atoms_eV": 0.28, "barrier_definition": "The bulk's HSE06 conduction edge, lined up on the electrostatic potential at the slab's middle atoms, less the slab's r²SCAN+rVV10 Fermi level. The range is the span of those atoms' line-ups. That span is between single sites of a thin, relaxed slab, and isn't the mean's error. In 173 test designs the innermost atoms alone moved the mean by at most about 0.25 eV.", "bulk_HSE06_and_r2SCAN_edges_seconds_on_16_CPUs": 738, "structure_relaxed_by_PET_MAD": {"cell_angstrom": [[5.666, 8.012, 0.0], [-11.331, 8.012, 0.0], [0.0, 0.0, 32.296]], "elements": ["Sc", "Sc", "O", "O", "O", "O", "O", "O", "Sc", "Sc", "Sc", "Sc", "O", "O", "O", "O", "O", "O", "Sc", "Sc", "O", "O", "Sc", "Sc", "O", "O", "O", "O", "Sc", "Sc", "Sc", "Sc", "O", "O", "O", "O", "Sc", "Sc", "O", "O", "Sc", "Sc", "O", "O", "O", "O", "O", "O", "Sc", "Sc", "Sc", "Sc", "O", "O", "O", "O", "O", "O", "Sc", "Sc", "O", "O", "Sc", "Sc", "O", "O", "O", "O", "Sc", "Sc", "Sc", "Sc", "O", "O", "O", "O", "Sc", "Sc", "O", "O", "Sc", "Sc", "O", "O", "O", "O", "O", "O", "Sc", "Sc", "Sc", "Sc", "O", "O", "O", "O", "O", "O", "Sc", "Sc", "O", "O", "Sc", "Sc", "O", "O", "O", "O", "Sc", "Sc", "Sc", "Sc", "O", "O", "O", "O", "Sc", "Sc", "O", "O", "Sc", "Sc", "O", "O", "O", "O", "O", "O", "Sc", "Sc", "Sc", "Sc", "O", "O", "O", "O", "O", "O", "Sc", "Sc", "O", "O", "Sc", "Sc", "O", "O", "O", "O", "Sc", "Sc", "Sc", "Sc", "O", "O", "O", "O", "Sc", "Sc", "O", "O", "Pd", "Pd", "Pd", "Pd", "Pd", "Pd", "Pd", "Pd", "Pd", "Pd", "Pd", "Pd", "Pd", "Pd", "Pd", "Pd", "Pd", "Pd", "Pd", "Pd", "Pd", "Pd", "Pd", "Pd", "Pd", "Pd", "Pd", "Pd", "Pd", "Pd", "Pd", "Pd", "Pd", "Pd", "Pd", "Pd", "Pd", "Pd", "Pd", "Pd", "Pd", "Pd", "Pd", "Pd", "Pd", "Pd", "Pd", "Pd", "Pd", "Pd", "Pd", "Pd", "Pd", "Pd", "Pd", "Pd", "Pd", "Pd", "Pd", "Pd", "Pd", "Pd", "Pd", "Pd", "Pd", "Pd", "Pd", "Pd", "Pd", "Pd", "Pd", "Pd", "Pd", "Pd", "Pd", "Pd", "Pd", "Pd", "Pd", "Pd"], "positions_angstrom": [[1.056, 5.086, 5.617], [-1.777, 13.098, 5.617], [-5.975, 9.213, 5.5], [2.523, 9.213, 5.5], [-6.553, 14.744, 5.508], [-3.72, 6.732, 5.508], [0.433, 7.026, 5.58], [-8.065, 7.026, 5.58], [-7.3, 10.674, 5.794], [1.199, 10.674, 5.794], [-1.653, 6.725, 5.796], [-4.486, 14.737, 5.796], [-10.475, 8.684, 5.874], [-1.977, 8.684, 5.874], [-0.839, 4.728, 5.83], [-3.671, 12.741, 5.83], [2.112, 3.327, 5.669], [-0.72, 11.339, 5.669], [-4.054, 8.734, 5.96], [4.444, 8.734, 5.96], [-6.486, 11.991, 7.0], [-3.653, 3.979, 7.0], [1.596, 7.855, 7.01], [-6.903, 7.855, 7.01], [2.138, 5.746, 7.156], [-6.36, 5.746, 7.156], [-0.69, 2.316, 7.304], [-3.523, 10.328, 7.304], [-7.094, 13.99, 7.326], [-4.261, 5.977, 7.326], [1.361, 2.012, 7.245], [-1.472, 10.024, 7.245], [-7.857, 9.677, 7.42], [0.641, 9.677, 7.42], [-2.196, 6.198, 7.683], [-5.028, 14.211, 7.683], [-4.458, 12.124, 7.621], [-1.625, 4.112, 7.621], [3.655, 7.965, 7.674], [-4.843, 7.965, 7.674], [-7.31, 11.16, 8.888], [1.189, 11.16, 8.888], [-10.514, 8.743, 8.933], [-2.015, 8.743, 8.933], [0.821, 7.304, 8.915], [-7.677, 7.304, 8.915], [1.894, 3.238, 8.996], [-0.939, 11.25, 8.996], [1.614, 5.288, 9.134], [-6.884, 5.288, 9.134], [-4.035, 9.291, 9.107], [-1.202, 1.279, 9.107], [-0.41, 4.862, 9.195], [-3.242, 12.874, 9.195], [-7.555, 13.186, 9.267], [-4.722, 5.174, 9.267], [-5.269, 11.015, 9.269], [-2.437, 3.002, 9.269], [-1.206, 6.878, 9.362], [-9.705, 6.878, 9.362], [-4.995, 8.108, 10.507], [3.503, 8.108, 10.507], [-9.721, 9.876, 10.559], [-1.223, 9.876, 10.559], [-7.57, 10.054, 10.587], [0.928, 10.054, 10.587], [-5.253, 13.876, 10.77], [-2.42, 5.863, 10.77], [-7.082, 8.01, 10.808], [1.416, 8.01, 10.808], [-1.422, 4.009, 10.836], [-4.255, 12.021, 10.836], [-0.412, 2.149, 10.91], [-3.245, 10.161, 10.91], [1.897, 5.97, 11.083], [-6.601, 5.97, 11.083], [4.046, 6.153, 11.085], [-4.452, 6.153, 11.085], [-0.669, 7.912, 11.157], [-9.168, 7.912, 11.157], [-4.451, 9.156, 12.323], [-1.624, 1.15, 12.327], [-0.415, 4.989, 12.436], [-3.24, 13.003, 12.404], [1.891, 2.826, 12.408], [-0.932, 10.82, 12.416], [-5.258, 11.148, 12.477], [-2.428, 3.142, 12.486], [-1.615, 6.723, 12.586], [-4.452, 14.731, 12.564], [-7.29, 10.733, 12.582], [1.206, 10.729, 12.593], [-7.576, 12.79, 12.664], [-4.738, 4.774, 12.67], [-6.482, 8.738, 12.721], [2.008, 8.734, 12.736], [4.844, 7.289, 12.73], [-3.648, 7.279, 12.737], [1.611, 4.874, 12.853], [-6.883, 4.869, 12.845], [-9.294, 8.008, 13.963], [-0.79, 7.991, 14.009], [-1.225, 3.853, 14.081], [-4.044, 11.866, 14.048], [-3.507, 9.78, 14.058], [-0.696, 1.787, 14.067], [2.159, 6.329, 14.276], [-6.334, 6.341, 14.253], [-9.926, 10.009, 14.269], [-1.42, 10.011, 14.287], [4.244, 6.006, 14.298], [-4.259, 6.004, 14.31], [-5.004, 13.681, 14.35], [-2.167, 5.673, 14.404], [-7.832, 10.248, 14.566], [0.668, 10.253, 14.598], [-7.29, 8.16, 14.53], [1.213, 8.157, 14.555], [0.821, 4.001, 14.692], [-2.014, 12.026, 14.64], [-1.628, 7.114, 15.846], [-4.472, 15.143, 15.775], [-7.665, 12.746, 15.928], [-4.868, 4.759, 15.948], [-4.854, 11.272, 15.861], [-2.059, 3.273, 15.925], [4.732, 7.246, 15.909], [-3.763, 7.246, 15.931], [-4.071, 9.277, 16.061], [-1.244, 1.259, 16.082], [1.648, 5.282, 16.15], [-6.883, 5.298, 16.131], [-6.125, 8.89, 16.187], [2.376, 8.884, 16.197], [-10.404, 9.198, 16.134], [-1.891, 9.18, 16.163], [0.425, 6.989, 16.261], [-8.093, 7.032, 16.208], [-6.9, 10.871, 16.372], [1.569, 10.88, 16.422], [0.651, 4.161, 17.564], [-2.092, 12.05, 17.435], [-6.779, 13.844, 17.492], [-4.047, 5.891, 17.528], [-1.939, 6.058, 17.597], [-4.714, 14.009, 17.416], [-8.143, 9.918, 17.754], [0.412, 9.809, 17.834], [-1.447, 4.041, 17.742], [-4.184, 12.055, 17.656], [-7.202, 8.043, 17.707], [1.39, 7.965, 17.737], [2.606, 6.325, 17.884], [-6.021, 6.393, 17.883], [-3.728, 9.954, 17.985], [-0.884, 1.926, 18.008], [1.173, 2.243, 17.814], [-1.639, 10.17, 17.884], [-6.222, 11.924, 18.059], [-3.528, 3.987, 18.118], [-0.441, 19.951, 20.109], [-3.225, 15.892, 20.12], [-5.764, 14.738, 20.125], [-2.735, 21.621, 19.968], [-2.878, 18.664, 20.04], [-5.555, 17.498, 20.116], [-8.084, 16.315, 20.142], [-4.981, 23.157, 20.198], [-5.165, 20.359, 20.006], [-7.729, 19.11, 20.235], [-10.396, 17.905, 20.02], [-7.205, 24.725, 20.194], [-7.444, 22.003, 19.967], [-9.943, 20.648, 20.081], [-12.581, 19.593, 20.21], [1.858, 18.294, 20.085], [-9.714, 23.529, 20.119], [-0.869, 14.303, 19.982], [-3.482, 13.175, 20.184], [-0.638, 17.101, 20.186], [1.205, 19.784, 22.314], [-1.6, 15.766, 22.333], [-4.178, 14.598, 22.382], [-1.072, 21.392, 22.309], [-1.329, 18.593, 22.364], [-3.89, 17.401, 22.311], [-6.444, 16.185, 22.37], [-3.316, 22.982, 22.361], [-3.567, 20.191, 22.251], [-6.114, 19.004, 22.359], [-8.74, 17.772, 22.351], [-5.585, 24.618, 22.381], [-5.877, 21.752, 22.322], [-8.386, 20.608, 22.35], [-10.946, 19.389, 22.352], [-7.863, 26.226, 22.368], [-8.124, 23.365, 22.355], [-10.661, 22.159, 22.295], [-1.881, 13.033, 22.364], [0.956, 16.978, 22.374], [-2.827, 11.662, 24.549], [0.006, 15.668, 24.549], [-2.544, 14.466, 24.549], [-5.093, 13.264, 24.549], [0.289, 18.472, 24.549], [-2.26, 17.27, 24.549], [-4.81, 16.068, 24.549], [-7.359, 14.866, 24.549], [-1.977, 20.074, 24.549], [-4.527, 18.873, 24.549], [-7.076, 17.671, 24.549], [-9.626, 16.469, 24.549], [-4.243, 21.677, 24.549], [-6.793, 20.475, 24.549], [-9.342, 19.273, 24.549], [-11.892, 18.071, 24.549], [-6.51, 23.279, 24.549], [-9.059, 22.078, 24.549], [-11.608, 20.876, 24.549], [-8.776, 24.882, 24.549], [-0.372, 19.941, 26.796], [-3.205, 15.935, 26.796], [-5.754, 14.733, 26.796], [-2.638, 21.543, 26.796], [-2.921, 18.739, 26.796], [-5.471, 17.537, 26.796], [-8.02, 16.335, 26.796], [-4.904, 23.146, 26.796], [-5.188, 20.342, 26.796], [-7.737, 19.14, 26.796], [-10.287, 17.938, 26.796], [-7.17, 24.748, 26.796], [-7.454, 21.944, 26.796], [-10.003, 20.742, 26.796], [-12.553, 19.54, 26.796], [1.894, 18.338, 26.796], [-9.72, 23.546, 26.796], [-0.938, 14.332, 26.796], [-3.488, 13.13, 26.796], [-0.655, 17.137, 26.796]]}, "structure_relaxed_by_DFT": {"cell_angstrom": [[5.666, 8.012, 0.0], [-11.331, 8.012, 0.0], [0.0, 0.0, 32.296]], "elements": ["Sc", "Sc", "O", "O", "O", "O", "O", "O", "Sc", "Sc", "Sc", "Sc", "O", "O", "O", "O", "O", "O", "Sc", "Sc", "O", "O", "Sc", "Sc", "O", "O", "O", "O", "Sc", "Sc", "Sc", "Sc", "O", "O", "O", "O", "Sc", "Sc", "O", "O", "Sc", "Sc", "O", "O", "O", "O", "O", "O", "Sc", "Sc", "Sc", "Sc", "O", "O", "O", "O", "O", "O", "Sc", "Sc", "O", "O", "Sc", "Sc", "O", "O", "O", "O", "Sc", "Sc", "Sc", "Sc", "O", "O", "O", "O", "Sc", "Sc", "O", "O", "Sc", "Sc", "O", "O", "O", "O", "O", "O", "Sc", "Sc", "Sc", "Sc", "O", "O", "O", "O", "O", "O", "Sc", "Sc", "O", "O", "Sc", "Sc", "O", "O", "O", "O", "Sc", "Sc", "Sc", "Sc", "O", "O", "O", "O", "Sc", "Sc", "O", "O", "Sc", "Sc", "O", "O", "O", "O", "O", "O", "Sc", "Sc", "Sc", "Sc", "O", "O", "O", "O", "O", "O", "Sc", "Sc", "O", "O", "Sc", "Sc", "O", "O", "O", "O", "Sc", "Sc", "Sc", "Sc", "O", "O", "O", "O", "Sc", "Sc", "O", "O", "Pd", "Pd", "Pd", "Pd", "Pd", "Pd", "Pd", "Pd", "Pd", "Pd", "Pd", "Pd", "Pd", "Pd", "Pd", "Pd", "Pd", "Pd", "Pd", "Pd", "Pd", "Pd", "Pd", "Pd", "Pd", "Pd", "Pd", "Pd", "Pd", "Pd", "Pd", "Pd", "Pd", "Pd", "Pd", "Pd", "Pd", "Pd", "Pd", "Pd", "Pd", "Pd", "Pd", "Pd", "Pd", "Pd", "Pd", "Pd", "Pd", "Pd", "Pd", "Pd", "Pd", "Pd", "Pd", "Pd", "Pd", "Pd", "Pd", "Pd", "Pd", "Pd", "Pd", "Pd", "Pd", "Pd", "Pd", "Pd", "Pd", "Pd", "Pd", "Pd", "Pd", "Pd", "Pd", "Pd", "Pd", "Pd", "Pd", "Pd"], "positions_angstrom": [[1.056, 5.086, 5.617], [-1.777, 13.098, 5.617], [-5.975, 9.213, 5.5], [2.523, 9.213, 5.5], [-6.553, 14.744, 5.508], [-3.72, 6.732, 5.508], [0.433, 7.026, 5.58], [-8.065, 7.026, 5.58], [-7.3, 10.674, 5.794], [1.199, 10.674, 5.794], [-1.653, 6.725, 5.796], [-4.486, 14.737, 5.796], [-10.475, 8.684, 5.874], [-1.977, 8.684, 5.874], [-0.839, 4.728, 5.83], [-3.671, 12.741, 5.83], [2.112, 3.327, 5.669], [-0.72, 11.339, 5.669], [-4.054, 8.734, 5.96], [4.444, 8.734, 5.96], [-6.486, 11.991, 7.0], [-3.653, 3.979, 7.0], [1.596, 7.855, 7.01], [-6.903, 7.855, 7.01], [2.138, 5.746, 7.156], [-6.36, 5.746, 7.156], [-0.69, 2.316, 7.304], [-3.523, 10.328, 7.304], [-7.094, 13.99, 7.326], [-4.261, 5.977, 7.326], [1.361, 2.012, 7.245], [-1.472, 10.024, 7.245], [-7.857, 9.677, 7.42], [0.641, 9.677, 7.42], [-2.196, 6.198, 7.683], [-5.028, 14.211, 7.683], [-4.458, 12.124, 7.621], [-1.625, 4.112, 7.621], [3.655, 7.965, 7.674], [-4.843, 7.965, 7.674], [-7.31, 11.16, 8.888], [1.189, 11.16, 8.888], [-10.514, 8.743, 8.933], [-2.015, 8.743, 8.933], [0.821, 7.304, 8.915], [-7.677, 7.304, 8.915], [1.894, 3.238, 8.996], [-0.939, 11.25, 8.996], [1.614, 5.288, 9.134], [-6.884, 5.288, 9.134], [-4.035, 9.291, 9.107], [-1.202, 1.279, 9.107], [-0.41, 4.862, 9.195], [-3.242, 12.874, 9.195], [-7.555, 13.186, 9.267], [-4.722, 5.174, 9.267], [-5.269, 11.015, 9.269], [-2.437, 3.002, 9.269], [-1.206, 6.878, 9.362], [-9.705, 6.878, 9.362], [-4.995, 8.108, 10.507], [3.503, 8.108, 10.507], [-9.721, 9.876, 10.559], [-1.223, 9.876, 10.559], [-7.57, 10.054, 10.587], [0.928, 10.054, 10.587], [-5.253, 13.876, 10.77], [-2.42, 5.863, 10.77], [-7.082, 8.01, 10.808], [1.416, 8.01, 10.808], [-1.422, 4.009, 10.836], [-4.255, 12.021, 10.836], [-0.412, 2.149, 10.91], [-3.245, 10.161, 10.91], [1.897, 5.97, 11.083], [-6.601, 5.97, 11.083], [4.046, 6.153, 11.085], [-4.452, 6.153, 11.085], [-0.669, 7.912, 11.157], [-9.168, 7.912, 11.157], [-4.453, 9.157, 12.316], [-1.626, 1.15, 12.32], [-0.414, 4.992, 12.428], [-3.238, 13.007, 12.401], [1.89, 2.828, 12.404], [-0.933, 10.822, 12.414], [-5.259, 11.152, 12.476], [-2.429, 3.145, 12.485], [-1.617, 6.723, 12.578], [-4.452, 14.731, 12.559], [-7.289, 10.733, 12.573], [1.207, 10.729, 12.585], [-7.572, 12.79, 12.665], [-4.734, 4.773, 12.673], [-6.483, 8.736, 12.72], [2.007, 8.734, 12.734], [4.843, 7.293, 12.733], [-3.65, 7.283, 12.741], [1.614, 4.876, 12.846], [-6.878, 4.87, 12.84], [-9.299, 8.012, 13.96], [-0.794, 7.996, 14.003], [-1.219, 3.859, 14.068], [-4.039, 11.871, 14.04], [-3.501, 9.783, 14.048], [-0.691, 1.787, 14.059], [2.161, 6.336, 14.272], [-6.329, 6.344, 14.256], [-9.922, 10.014, 14.259], [-1.418, 10.016, 14.281], [4.247, 6.013, 14.291], [-4.253, 6.008, 14.306], [-5.004, 13.682, 14.35], [-2.164, 5.672, 14.399], [-7.834, 10.25, 14.557], [0.666, 10.255, 14.593], [-7.294, 8.163, 14.524], [1.208, 8.161, 14.548], [0.825, 4.005, 14.672], [-2.009, 12.027, 14.632], [-1.629, 7.122, 15.836], [-4.475, 15.15, 15.77], [-7.658, 12.748, 15.911], [-4.852, 4.756, 15.941], [-4.848, 11.276, 15.851], [-2.049, 3.277, 15.914], [4.73, 7.252, 15.906], [-3.763, 7.247, 15.93], [-4.062, 9.28, 16.042], [-1.228, 1.265, 16.061], [1.647, 5.294, 16.128], [-6.877, 5.309, 16.115], [-6.116, 8.886, 16.163], [2.394, 8.882, 16.173], [-10.408, 9.208, 16.129], [-1.897, 9.184, 16.156], [0.424, 7.006, 16.255], [-8.098, 7.04, 16.203], [-6.89, 10.87, 16.343], [1.578, 10.876, 16.398], [0.653, 4.135, 17.504], [-2.097, 12.042, 17.397], [-6.788, 13.838, 17.474], [-4.049, 5.884, 17.516], [-1.936, 6.03, 17.56], [-4.723, 13.997, 17.391], [-8.141, 9.916, 17.707], [0.412, 9.808, 17.776], [-1.433, 4.032, 17.718], [-4.184, 12.055, 17.646], [-7.191, 8.049, 17.685], [1.416, 7.978, 17.71], [2.591, 6.308, 17.852], [-6.022, 6.384, 17.844], [-3.735, 9.965, 17.959], [-0.884, 1.927, 18.001], [1.185, 2.238, 17.811], [-1.636, 10.176, 17.874], [-6.229, 11.917, 18.035], [-3.521, 3.969, 18.122], [-0.443, 19.915, 20.074], [-3.243, 15.864, 20.087], [-5.78, 14.709, 20.094], [-2.744, 21.591, 19.945], [-2.883, 18.64, 20.028], [-5.571, 17.455, 20.075], [-8.102, 16.296, 20.115], [-4.995, 23.123, 20.168], [-5.192, 20.312, 20.004], [-7.745, 19.091, 20.197], [-10.407, 17.874, 19.987], [-7.226, 24.695, 20.163], [-7.469, 21.976, 19.946], [-9.975, 20.636, 20.054], [-12.598, 19.562, 20.193], [1.845, 18.251, 20.049], [-9.744, 23.497, 20.106], [-0.91, 14.28, 19.957], [-3.515, 13.128, 20.167], [-0.66, 17.069, 20.162], [1.197, 19.772, 22.285], [-1.61, 15.755, 22.295], [-4.186, 14.591, 22.348], [-1.079, 21.387, 22.27], [-1.332, 18.588, 22.329], [-3.898, 17.393, 22.274], [-6.438, 16.182, 22.334], [-3.317, 22.975, 22.322], [-3.571, 20.184, 22.231], [-6.12, 18.998, 22.316], [-8.738, 17.768, 22.313], [-5.577, 24.617, 22.334], [-5.882, 21.751, 22.296], [-8.392, 20.609, 22.307], [-10.947, 19.382, 22.317], [-7.865, 26.217, 22.326], [-8.131, 23.362, 22.324], [-10.674, 22.145, 22.264], [-1.891, 13.033, 22.329], [0.958, 16.977, 22.338], [-2.823, 11.667, 24.496], [0.01, 15.673, 24.496], [-2.54, 14.471, 24.496], [-5.089, 13.269, 24.496], [0.293, 18.477, 24.496], [-2.256, 17.276, 24.496], [-4.806, 16.074, 24.496], [-7.356, 14.872, 24.496], [-1.973, 20.08, 24.496], [-4.523, 18.878, 24.496], [-7.072, 17.676, 24.496], [-9.622, 16.474, 24.496], [-4.24, 21.682, 24.496], [-6.789, 20.48, 24.496], [-9.338, 19.279, 24.496], [-11.888, 18.077, 24.496], [-6.506, 23.285, 24.496], [-9.055, 22.083, 24.496], [-11.605, 20.881, 24.496], [-8.772, 24.887, 24.496], [-0.368, 19.946, 26.742], [-3.201, 15.94, 26.742], [-5.75, 14.738, 26.742], [-2.634, 21.549, 26.742], [-2.918, 18.744, 26.742], [-5.467, 17.543, 26.742], [-8.017, 16.341, 26.742], [-4.9, 23.151, 26.742], [-5.184, 20.347, 26.742], [-7.733, 19.145, 26.742], [-10.283, 17.943, 26.742], [-7.167, 24.754, 26.742], [-7.45, 21.949, 26.742], [-10.0, 20.748, 26.742], [-12.549, 19.546, 26.742], [1.898, 18.344, 26.742], [-9.716, 23.552, 26.742], [-0.935, 14.338, 26.742], [-3.484, 13.136, 26.742], [-0.651, 17.142, 26.742]]}, "run_times": ["search of a film's placings with PET-MAD (240 atoms): 231 s on 16 vCPUs (AMD EPYC).", "r²SCAN+rVV10 relaxation of a slab (240 atoms): 491 s on 60 vCPUs (Intel Xeon).", "r²SCAN+rVV10 relaxation of a slab, 4 runs (80 to 160 atoms): 133 to 504 s each on 16 vCPUs (AMD EPYC).", "r²SCAN+rVV10 levels of a slab (240 atoms): 186 s on 60 vCPUs (AMD EPYC)."]}